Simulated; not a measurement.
{"formula": "LaZnAsO", "space_group": "P4/nmm", "property": "point defect", "of": {"defect": "C on As's site"}, "method": {"name": "r²SCAN supercell at one k-point, searched from several starting structures in PBEsol, corrected for its size, and set against HSE06's band edges", "program": "VASP 6.6.1, with our DFT code for the band edges and the permittivity, and pydefect 0.10.1 for the correction", "known_error": "Twenty-four acceptors' levels were 0.26 eV from measured ones on average, and mostly too deep, and localised holes were up to 0.8 eV too deep; formation energies were 0.5 eV off for Schottky and Frenkel pairs, nearly all in halides, and a like calculation of neutral oxygen vacancies was 0.8 eV off."}, "notes": ["Charges from +1 to −1 were calculated, in a supercell of 64 atoms whose images lie 11.6 Å apart. There, at one mean-value k-point, away from Γ, VASP relaxed eight defect structures with PBEsol, and then, with r²SCAN, the best at each charge that the defect held. A relaxation stops, often at its first step in the second functional, once it is predicted to gain under 4 meV more in the first or 8 meV in the second, and that gain is counted. One that runs out of steps may have up to 50 meV left. The size correction (after Kumagai and Oba) uses a static permittivity of 20 to 26 by axis.", "O₂ is taken as no richer than at 1000 K and 1 bar, and all else is at 0 K.", "Only the nearest neighbours are listed, so longer bonds may be left out."], "caution": "Some of these results are doubtful; see the notes after them.", "values": {"host_band_gap_eV": 1.31, "stable_charges": [0, -1], "further_charges_may_be_stable": true, "transition_levels": [{"charges": "0/-1", "above_valence_band_eV": 0.29, "below_conduction_band_eV": 1.02}], "formation_energy_with_fermi_level_at_valence_band_top_eV": {"0": 2.87, "-1": 3.16}, "formation_energy_with_fermi_level_in_mid_gap_eV": 2.5, "growth_for_these_energies": {"favours_the_defect": "most", "chemical_potentials_from_elements_at_0_K_eV": {"C": 0.0, "As": -1.34}, "in_equilibrium_with": ["elemental C", "solid La₂O₃ from the Materials Project", "solid LaAs from the Materials Project", "solid LaZn₁₃ from the Materials Project"]}, "unpaired_electrons": {"0": 1, "-1": 0}}, "structure": {"origin_choice": 2, "cell": {"a": 4.09, "c": 9.109}, "sites": [["La", "2c", 0.25, 0.25, 0.3662], ["Zn", "2a", 0.75, 0.25, 0], ["As", "2c", 0.25, 0.25, 0.8314], ["O", "2b", 0.75, 0.25, 0.5]], "relaxed_in": "r²SCAN", "starting_structure": "a calculated one from the Materials Project"}, "ground_state": {"method": "r²SCAN", "program": "our DFT code", "energy_above_hull_meV_per_atom": 0, "magnetic_order": "none"}, "notes_on_the_results": {"notes": ["Aligned by the mean electrostatic potential, HSE06's valence-band top lies 0.22 eV below r²SCAN's, and its conduction-band bottom 0.21 eV above r²SCAN's, whose gap is 0.88 eV with the supercell's settings. Unless it is said below, a deep level stays put while those edges move, so its depth changes by that edge's shift.", "At the level (0/−1) the hole is localised on a single C (one with 4 La and 4 Zn neighbours). Its energy is taken from the orbital that it empties, in the distorted cell with that orbital filled, since r²SCAN would spread it out, and moves with the valence-band top from r²SCAN to HSE06. In our tests holes that spread this far over their neighbours came out 0.2 to 0.3 eV too deep in a cell of the usual size. So this acceptor may really be shallow. It isn't known whether the defect can turn positive, since no starting structure put a second hole into the first one's distortion.", "At a charge of −1, it has 4 Zn at 2.13 Å and 4 La at 3.51 Å, where As had 4 Zn at 2.56 Å and 4 La at 3.41 Å. At a charge of 0 the defect has the localised hole. 36% of its orbital is on one C, with 6% on one As nearby. The C's 4 bonds to Zn, of 2.13 Å, shorten by 0.03 Å, and its 4 bonds to La, of 3.51 Å, lengthen by between 0.18 and 0.25 Å. The C moves 0.24 Å relative to those neighbours.", "The following capture's numbers are only for information, and aren't settled, since the carrier is loosely trapped, and in GaN such a one's emission came out 0.8 eV too low. At a charge of 0 the defect can capture an electron from the conduction-band bottom, which frees 1.02 eV. The atoms then move, by 2.4 amu^½ Å in mass-weighted distance, and give 0.36 eV to phonons, so the emission peaks at 0.66 eV. Of that relaxation, 0.12 eV is the correction for the cell's size, mostly for the ions' polarisation beyond it. The motion and its forces are only those within the cell. By the forces that set off that motion, the phonons' mean energy is 24 meV, and so the Huang–Rhys factor is 15. That makes the band 0.22 eV wide at half its height in the cold, and 0.33 eV at 300 K. The two states' parabolas cross 0.30 eV up, which is the classical barrier to capture without light. Any error in HSE06's gap passes into these energies.", "With the Fermi level at the valence-band top, the formation energy is 7.50 eV at a charge of +1. By these runs that charge is never stable, and in a larger cell the defect may not keep it.", "The remaining notes are on the crystal's structure and ground state.", "At its size, the gap in r²SCAN is typically 20 to 40% too narrow, by our tests, and can be under half the real one."]}, "run_times": {"this_property": ["Our DFT code, r²SCAN single point (8 atoms, 64 k-points): 7 s on 4 vCPUs (AMD EPYC).", "Our DFT code, HSE06 single point with band energies (8 atoms, 147 k-points, bands at 3 k-points): 74 s on 16 vCPUs (AMD EPYC).", "Our DFT code, r²SCAN single point with band energies (8 atoms, 128 k-points, bands at 4 k-points): 8 s on 4 vCPUs (AMD EPYC).", "Our DFT code, r²SCAN DFPT Γ-point phonons, permittivity and Born charges with their ground state (8 atoms, 144 k-points, 1,152-point k-mesh for the density and further k-points of its own for the field's response): 57 s on 16 vCPUs (AMD EPYC).", "pydefect, finite-size charge corrections, 10 runs: 2 to 3 s each on 4 vCPUs (AMD EPYC), summing to 24 s.", "Its runs, timed or not, include those on the perfect crystal, and any on an element, but not those behind its hull of competing phases."]}}